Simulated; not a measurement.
{"formula": "Sr2AuSn", "space_group": "P4/mmm", "property": "orbital make-up of the electronic states", "method": {"name": "r²SCAN, with Löwdin's projections of the states", "program": "our DFT code", "known_error": "In our tests on 61 crystals, our DFT code and VASP agreed within 0.05 eV on a centre and 1 point on a share nine times in ten, but another choice of orbitals often changes a share by 10 to 60% of itself, and typically moves a centre by 0.1 eV, or by 0.3 for an early metal's d and 0.7 for a metal's p."}, "notes": ["Our DFT code projects the states on free atoms' orbitals, made orthogonal by Löwdin's method, and our own script averages over energy, so counts and shares are approximate.", "A shell's centre is the mean energy of the middle 80% of its filled states, over all its element's atoms, and its marks are the means around their 10% and 90% points. Its count includes its share of the bonds, so a formally empty shell has one too.", "Energies are from the Fermi level, and states are counted down to −12 eV, or −17 for Sn 5s and Sn 5p. A shell may have gaps between its marks, so its centre is a mean and needn't be a level. Weight in a distant band can pull a mark far out, and the centre too.", "Densities of states are of both spins, and are converged to about 5%, except beside narrow peaks and in dips. Those at the Fermi level are averaged over about 0.1 eV, so beside a steep edge they take in its tail.", "The rest of the states lies in shells that aren't named, such as most elements' outer s, or in no orbital, as between the atoms. Most metals' empty p shells aren't projected on, so their neighbours' counts and shares take in part of that weight.", "The empty d shell of Sr is projected on for the shares, and not for the counts.", "The d shell of Sr is wide enough to take in part of the neighbours' states, so its weight at the Fermi level can be too high.", "These states are calculated without spin–orbit coupling, which would split Au 5d and Sn 5p."], "values": {"filled_shells": {"Au 5d": {"electrons_per_atom": 9.9, "centre_eV": -4.54, "lower_mark_eV": -4.8, "upper_mark_eV": -4.2}, "Sn 5s": {"electrons_per_atom": 1.8, "centre_eV": -6.86, "lower_mark_eV": -7.8, "upper_mark_eV": -4.2}, "Sn 5p": {"electrons_per_atom": 3.5, "centre_eV": -1.5, "lower_mark_eV": -3.2, "upper_mark_eV": -0.5}}, "states_at_the_fermi_level_per_eV_per_atom": 0.42, "mean_states_per_eV_per_atom_in_ranges_from_the_fermi_level": {"−1.5 to 0 eV": 0.53, "−0.3 to 0 eV": 0.4, "0 to 0.3 eV": 0.45, "0 to 1.5 eV": 0.47}, "shares_at_the_fermi_level_percent": {"Sr 4d": 50, "Sn 5p": 26, "Sn 5s": 2, "Au 5d": 1, "the rest": 21}, "states_at_the_fermi_level_per_eV_per_atom_of_its_element": {"Sr 4d": 0.42, "Au 5d": 0.023, "Sn 5s": 0.035, "Sn 5p": 0.44}}, "structure": {"cell": {"a": 3.799, "c": 8.353}, "sites": [["Sr", "2g", 0, 0, 0.2322], ["Au", "1c", 0.5, 0.5, 0], ["Sn", "1d", 0.5, 0.5, 0.5]], "relaxed_in": "r²SCAN", "starting_structure": "a calculated one from the Alexandria database"}, "ground_state": {"method": "r²SCAN", "program": "our DFT code", "energy_above_hull_meV_per_atom": 72, "magnetic_order": "none"}, "notes_on_the_results": {"notes": ["Within 1.5 eV of the Fermi level the density of states, per eV and atom and averaged over about 0.1 eV, is highest (0.70) at −1.10 eV. Within 1.5 eV of the Fermi level it is lowest (0.39) at +0.60 eV."]}, "run_times": {"this_property": ["Our DFT code, r²SCAN single point with density of states, 2 runs (4 atoms, 405 k-points, 2,312-point k-mesh for the density of states): 19 to 24 s each on 4 vCPUs (AMD EPYC).", "Of these, the runs added for the analysis of the shells (methods run: r²SCAN) used 76 vCPU-seconds.", "Of these, the runs added for the analysis of the Fermi level (methods run: r²SCAN) used 96 vCPU-seconds.", "A calculation may also rest on runs that weren't added for it."]}}